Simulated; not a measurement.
{"material": "amorphous Y₀.₇Hf₀.₃O₁.₂N₀.₃ on GaN", "family": "amorphous insulators on GaN and silicon carbide", "design": {"channel": "GaN", "host": "Y", "guest": "Hf", "share": 0.3, "nitrogen": 0.2}, "what": "one cell of amorphous Y₀.₇Hf₀.₃O₁.₂N₀.₃", "formula": "Hf12Y28N12O48", "method": "Quenched from the melt with the learned potential PET-MAD, which also gave the vibrations, and relaxed with its cell in r²SCAN (our DFT code). The gap with vibrations is from one snapshot, so its difference from the gap at rest is noisy. A gap is at Γ. It passes over one filled level for every 20 anions, and up to as many empty ones that are spread over fewer than ten atoms. The optical permittivity is from r²SCAN in VASP.", "check_against_measurements": {"summary": "Barriers for holes were compared with 18 photoemission values from three groups, mostly of simple oxides on GaN. A change of insulator within one group's values was 0.63 eV off, against 1.03 eV for predicting no change, but among the metal oxides alone it was hardly better than predicting no change. Barriers for electrons failed the same check (1.6 eV off, no better than no change), and oxynitrides, the interface's own dipole and the other properties are unchecked.", "properties": {"barrier for holes": {"bar": "missed, with an error in a change of 0.63 eV, where 0.5 was allowed and predicting no change gives 1.03", "least_change_taken_as_resolved": "0.65 eV"}}, "failed": {"barrier for electrons": "an error in a change of 1.63 eV, against a bar of 0.50 and 1.60 for predicting no change"}}, "known_limit": "Against 12 measured cases on GaN and SiC, ten of this method's conduction edges were within about 0.8 eV, as often high as low. MgO's was about 3 eV too low, and that of an oxide of Al and Ti 1.5 eV too high. So a change in the barrier for electrons between insulators was no better than predicting none.", "caveats": ["By our own rule, a cell is partly crystallised if its cations' strongest Bragg peak is over half a perfect crystal's. Glassy ones have 0.15 to 0.4 of it, and some lie between.", "The hybrid's gaps of these glasses can miss those of real films by about 2 eV either way. Silica's is 9.9 eV against a measured 8.9 (Afanas'ev and Stesmans, 2000), and MgO's barriers on GaN are 2.3 eV for holes and 0.1 for electrons, against a measured 1.2 and 2.8 (Supardan and colleagues, 2019)."], "quench_ps": 13.8, "partly_crystallised": false, "density_g_cm3": 6.124, "optical_permittivity_zz": 4.293, "gap_ev": {"r2scan": 3.372, "hse06": 4.14, "dielectric_dependent_pbe0": 4.74, "dielectric_dependent_pbe0_with_vibrations": 4.424}, "cations": {"Hf": {"anions_around": 5.333, "median_bond_angstrom": 2.076}, "Y": {"anions_around": 6.143, "median_bond_angstrom": 2.313}}, "largest_force_left_ev_angstrom": 0.019, "structure_from_learned_potential": {"lattice_angstrom": [[11.474, 0.0, 0.0], [0.0, 11.474, 0.0], [0.0, 0.0, 11.474]], "sites_fractional": [["Y", 0.3222, 0.14, 0.8711], ["Y", 0.5027, 0.1279, 0.6306], ["O", 0.0141, 0.2619, 0.5643], ["Hf", 0.8643, 0.7425, 0.9363], ["Hf", 0.0451, 0.9353, 0.0389], ["O", 0.1885, 0.5948, 0.6661], ["Y", 0.8357, 0.1854, 0.589], ["Hf", 0.5504, 0.7719, 0.2399], ["O", 0.4821, 0.3563, 0.1059], ["O", 0.9689, 0.5152, 0.6167], ["Y", 0.6496, 0.9363, 0.4425], ["N", 0.4644, 0.5458, 0.5901], ["Y", 0.1449, 0.5313, 0.9523], ["Hf", 0.3371, 0.8531, 0.8226], ["O", 0.7103, 0.1073, 0.0138], ["O", 0.8504, 0.0342, 0.3671], ["N", 0.8957, 0.8008, 0.355], ["Y", 0.425, 0.3823, 0.9258], ["O", 0.81, 0.5538, 0.3985], ["O", 0.3312, 0.5847, 0.3817], ["Y", 0.4251, 0.7298, 0.4968], ["Y", 0.1602, 0.636, 0.4782], ["Y", 0.867, 0.5046, 0.7811], ["N", 0.0287, 0.7749, 0.5621], ["O", 0.1641, 0.8447, 0.1286], ["O", 0.7787, 0.3195, 0.7315], ["N", 0.4983, 0.5373, 0.8389], ["O", 0.0632, 0.4092, 0.0862], ["Y", 0.0757, 0.2586, 0.9606], ["O", 0.3925, 0.8432, 0.232], ["Y", 0.3581, 0.2007, 0.1699], ["O", 0.7176, 0.5375, 0.6228], ["Hf", 0.617, 0.2376, 0.0963], ["O", 0.4518, 0.8312, 0.9572], ["Hf", 0.6385, 0.555, 0.4578], ["Y", 0.6329, 0.2626, 0.3813], ["Y", 0.7921, 0.9139, 0.7408], ["Y", 0.898, 0.1937, 0.2651], ["O", 0.2406, 0.7155, 0.8996], ["Y", 0.172, 0.2006, 0.4371], ["O", 0.2423, 0.1012, 0.276], ["O", 0.7743, 0.8615, 0.5623], ["Y", 0.4344, 0.5001, 0.2221], ["Y", 0.9054, 0.6401, 0.2553], ["Hf", 0.7537, 0.1976, 0.8635], ["Y", 0.3217, 0.7334, 0.0814], ["O", 0.821, 0.283, 0.4236], ["O", 0.2672, 0.2715, 0.0056], ["O", 0.8597, 0.7189, 0.7477], ["N", 0.9349, 0.0228, 0.649], ["O", 0.1948, 0.3966, 0.506], ["O", 0.3961, 0.0074, 0.7563], ["O", 0.1153, 0.0055, 0.4526], ["N", 0.5107, 0.6512, 0.1204], ["N", 0.0544, 0.5524, 0.3297], ["O", 0.2544, 0.5523, 0.1204], ["O", 0.7483, 0.2794, 0.1971], ["Y", 0.8568, 0.6818, 0.552], ["Hf", 0.0421, 0.0451, 0.7874], ["O", 0.535, 0.3031, 0.5565], ["N", 0.5548, 0.4406, 0.3604], ["Y", 0.5898, 0.6661, 0.9424], ["O", 0.2573, 0.8102, 0.4499], ["N", 0.5972, 0.72, 0.4032], ["O", 0.7685, 0.5955, 0.9418], ["O", 0.9258, 0.1587, 0.8815], ["Y", 0.1273, 0.3837, 0.6856], ["Y", 0.3851, 0.4107, 0.4756], ["O", 0.4629, 0.1114, 0.0202], ["O", 0.706, 0.8356, 0.9134], ["O", 0.1423, 0.0561, 0.965], ["O", 0.447, 0.2572, 0.7825], ["O", 0.0504, 0.2996, 0.3074], ["O", 0.6893, 0.0825, 0.7539], ["O", 0.6607, 0.1118, 0.5108], ["O", 0.9077, 0.7918, 0.1046], ["O", 0.6413, 0.3151, 0.9321], ["O", 0.476, 0.9345, 0.5196], ["Hf", 0.3617, 0.5891, 0.7308], ["Y", 0.5889, 0.9629, 0.0209], ["O", 0.1503, 0.1957, 0.7825], ["N", 0.9665, 0.8965, 0.8805], ["O", 0.0212, 0.4058, 0.8476], ["N", 0.3722, 0.765, 0.6858], ["Y", 0.0766, 0.7458, 0.7472], ["O", 0.2996, 0.3524, 0.2845], ["Y", 0.2247, 0.9201, 0.2964], ["Hf", 0.964, 0.923, 0.4946], ["Y", 0.5896, 0.4162, 0.7031], ["Hf", 0.15, 0.4392, 0.2333], ["N", 0.6649, 0.9031, 0.205], ["O", 0.2678, 0.4537, 0.8269], ["O", 0.9535, 0.0335, 0.1503], ["O", 0.1775, 0.9241, 0.7489], ["Hf", 0.841, 0.9123, 0.2321], ["O", 0.003, 0.6385, 0.8988], ["O", 0.5373, 0.1712, 0.2436], ["Y", 0.2823, 0.9574, 0.5779], ["Y", 0.9585, 0.4148, 0.4521], ["O", 0.3214, 0.1427, 0.5435]]}, "structure_after_r2scan": {"lattice_angstrom": [[11.354, 0.156, -0.105], [0.156, 11.487, 0.042], [-0.105, 0.042, 11.578]], "sites_fractional": [["Y", 0.325, 0.1411, 0.8725], ["Y", 0.504, 0.1284, 0.635], ["O", 0.0184, 0.263, 0.5665], ["Hf", 0.8658, 0.7445, 0.9314], ["Hf", 0.0424, 0.9369, 0.0376], ["O", 0.1893, 0.6009, 0.664], ["Y", 0.8381, 0.194, 0.5976], ["Hf", 0.5491, 0.7691, 0.2406], ["O", 0.4793, 0.3515, 0.1111], ["O", 0.9694, 0.5158, 0.615], ["Y", 0.6464, 0.9438, 0.4374], ["N", 0.46, 0.5446, 0.5945], ["Y", 0.147, 0.5272, 0.9497], ["Hf", 0.3378, 0.8525, 0.8227], ["O", 0.7149, 0.1018, 0.0179], ["O", 0.8378, 0.0323, 0.3606], ["N", 0.8983, 0.8021, 0.3477], ["Y", 0.4312, 0.3802, 0.9283], ["O", 0.8124, 0.5543, 0.3951], ["O", 0.3336, 0.5875, 0.3816], ["Y", 0.4282, 0.7306, 0.5006], ["Y", 0.1613, 0.6363, 0.4757], ["Y", 0.8671, 0.5086, 0.7784], ["N", 0.0264, 0.7758, 0.5571], ["O", 0.1632, 0.8451, 0.128], ["O", 0.7745, 0.3218, 0.7394], ["N", 0.5018, 0.5356, 0.8427], ["O", 0.0608, 0.4094, 0.0833], ["Y", 0.0741, 0.2575, 0.9592], ["O", 0.3886, 0.8393, 0.235], ["Y", 0.3562, 0.1991, 0.1725], ["O", 0.7182, 0.5369, 0.62], ["Hf", 0.615, 0.2281, 0.1019], ["O", 0.4504, 0.8307, 0.9613], ["Hf", 0.6438, 0.5524, 0.4551], ["Y", 0.6336, 0.2595, 0.385], ["Y", 0.7892, 0.9157, 0.7356], ["Y", 0.9002, 0.1903, 0.2712], ["O", 0.2453, 0.7127, 0.8958], ["Y", 0.1735, 0.2019, 0.437], ["O", 0.2439, 0.0998, 0.2796], ["O", 0.7763, 0.8675, 0.5551], ["Y", 0.4335, 0.4979, 0.2233], ["Y", 0.9015, 0.6428, 0.2509], ["Hf", 0.7496, 0.1961, 0.8691], ["Y", 0.3196, 0.7328, 0.0808], ["O", 0.8229, 0.2835, 0.4284], ["O", 0.2662, 0.2714, 0.0052], ["O", 0.8588, 0.7218, 0.7418], ["N", 0.9335, 0.024, 0.6484], ["O", 0.1914, 0.4025, 0.5048], ["O", 0.3968, 0.0066, 0.7589], ["O", 0.1094, 0.0108, 0.4506], ["N", 0.5132, 0.647, 0.124], ["N", 0.0545, 0.5544, 0.3252], ["O", 0.2532, 0.551, 0.1193], ["O", 0.7463, 0.2717, 0.2035], ["Y", 0.8544, 0.6854, 0.5475], ["Hf", 0.0433, 0.0439, 0.7867], ["O", 0.5349, 0.3024, 0.5583], ["N", 0.5564, 0.4396, 0.3628], ["Y", 0.5904, 0.664, 0.945], ["O", 0.2575, 0.813, 0.4538], ["N", 0.5997, 0.719, 0.4047], ["O", 0.7728, 0.5972, 0.9378], ["O", 0.9246, 0.1584, 0.8796], ["Y", 0.1303, 0.3826, 0.6856], ["Y", 0.3842, 0.4141, 0.4756], ["O", 0.4659, 0.1124, 0.024], ["O", 0.704, 0.8348, 0.9044], ["O", 0.1432, 0.053, 0.9647], ["O", 0.4492, 0.2559, 0.7847], ["O", 0.0497, 0.3023, 0.3071], ["O", 0.6834, 0.0844, 0.7605], ["O", 0.6643, 0.1115, 0.5172], ["O", 0.9075, 0.7954, 0.0985], ["O", 0.638, 0.3112, 0.9429], ["O", 0.4761, 0.9377, 0.5206], ["Hf", 0.3618, 0.5913, 0.7337], ["Y", 0.5917, 0.9588, 0.0143], ["O", 0.1506, 0.1939, 0.7845], ["N", 0.9658, 0.8977, 0.8769], ["O", 0.0238, 0.4057, 0.8445], ["N", 0.3836, 0.7659, 0.6906], ["Y", 0.0751, 0.7466, 0.7424], ["O", 0.2985, 0.3514, 0.2864], ["Y", 0.2195, 0.9195, 0.2976], ["Hf", 0.959, 0.9255, 0.4922], ["Y", 0.5884, 0.4182, 0.7015], ["Hf", 0.1468, 0.4391, 0.2302], ["N", 0.6617, 0.8953, 0.1957], ["O", 0.2706, 0.453, 0.8244], ["O", 0.9561, 0.0339, 0.1531], ["O", 0.1775, 0.9219, 0.7445], ["Hf", 0.8385, 0.914, 0.2266], ["O", 0.0051, 0.6383, 0.8921], ["O", 0.5367, 0.1656, 0.2507], ["Y", 0.284, 0.9599, 0.579], ["Y", 0.9622, 0.4165, 0.4509], ["O", 0.3194, 0.1447, 0.549]]}, "run_times": ["r²SCAN and HSE06 on the channel's crystal in our DFT code (4 atoms): 11 s on 16 vCPUs (Intel Xeon).", "melt, quench and vibrations of the glass with PET-MAD, 6 runs (100 atoms): 1,545 to 2,049 s each on 4 vCPUs (AMD EPYC).", "r²SCAN relaxation of the glass in our DFT code, 6 runs (100 atoms): 131 to 316 s each on 16 vCPUs (AMD EPYC, Intel Xeon).", "levels of the glass in our DFT code, once with HSE06 and twice with dielectric-dependent PBE0, 6 runs (100 atoms): 417 to 570 s each on 16 vCPUs (Intel Xeon).", "melt and quench of the insulator on the channel with PET-MAD, 10 runs (284 atoms): 1,032 to 2,130 s each on 16 vCPUs (AMD EPYC, Intel Xeon).", "r²SCAN relaxation of the stack in our DFT code, 10 runs (374 atoms): 495 to 1,016 s each on 16 vCPUs (AMD EPYC, Intel Xeon)."]}